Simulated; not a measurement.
{"material": "amorphous SiO₂/largely crystalline HfO₂ with an oxide layer of 75% Sn and 25% Ca", "family": "dipole layers between amorphous silica and largely crystalline hafnia", "design": {"dopant": "Ca", "codopant": "Sn", "share": 75}, "added_cations_1e14_per_cm2": {"Ca": 1.81, "Sn": 5.44}, "method": "Learned potentials made this structure. NEP89 quenched the two films, and PET-MAD relaxed them, and then, with every mass set to 25 u, melted the middle of the stack at 5000 K, held it at 3200 K for 4.5 ps, cooled it to 1400 K in 9 ps and then to 100 K, and relaxed it. r²SCAN at 500 eV (PAW, Γ point, dipole correction) then relaxed it for up to 12 steps, towards 0.12 eV/Å. Atoms tagged 0 stayed where the potentials put them, and those tagged 2 moved as one body. The undoped stacks' and crystalline oxides' values were calculated beforehand in the DFT code, with the same PAW files. A threshold shift is the vacuum step of a blank, which is the same stack with a layer of HfO₂, less this stack's.", "check_against_measurements": "This method missed its check: for six elements, differences between mean shifts were 0.32 V off, where 0.25 was allowed and predicting no change gives 0.44. That supports a large change's direction, and not its size. The other quantities are unchecked. No measured shift was compared for Ca. No measured shift was compared for Sn.", "limits": "There is no silicon channel, gate metal or fixed charge, and the layer was put at the interface by hand. The potentials have no explicit long-range electrostatics. PET-MAD's energies favour large dipoles more than r²SCAN's do, so it probably exaggerates differences between layers. The slab's free faces can set its gap. The melt's height is fixed by an assumed volume for each oxide, which the added thickness mostly repeats.", "note": "This is one small glass. Its step scatters from glass to glass by 0.6 to 1.2 V, depending on the layer, so only the mean of many is a prediction. A state's shares are as the DFT code divides it among the atoms, and another division would give other shares.", "zero_of_the_shifts": "The blank only adds HfO₂ to HfO₂, which should shift nothing, yet its vacuum step lies 0.26 ± 0.05 V from that of the stack with no layer, for an unknown cause. So the zero of these shifts is unsure by about that much, and those from the blank were mostly more negative than the measured ones. This layer's mean shift is negative from the blank and positive from the stack with no layer, so the calculation doesn't show which way it moves a threshold.", "threshold_shift_of_all_cells_V": {"mean": -0.205, "standard_error": 0.081, "cells": 120, "mean_from_the_stack_with_no_layer": 0.043}, "r2SCAN": {"vacuum_step_hafnia_less_silica_eV": -1.566, "slab_gap_eV": 3.315, "highest_filled_state_shares": {"Si": 0.02, "O": 0.95, "Hf": 0.01, "Sn": 0.0, "Ca": 0.01}, "lowest_empty_state_shares": {"Si": 0.03, "O": 0.59, "Hf": 0.1, "Sn": 0.28, "Ca": 0.01}, "threshold_shift_V": -0.213, "largest_force_left_eV_per_angstrom": 0.077, "dopants": {"Ca": {"effective_coordination_number": 4.42, "oxygen_bond_angstrom": 2.332, "share_of_its_oxygens_on_Si": 0.8, "share_of_its_oxygens_on_Hf": 0.4}, "Sn": {"effective_coordination_number": 5.19, "oxygen_bond_angstrom": 2.03, "share_of_its_oxygens_on_Si": 0.4, "share_of_its_oxygens_on_Hf": 0.73}}, "Si_O_Si_bridges": 39, "oxygens_on_one_Si": 18, "O_O_bonds": 0}, "structure_from_the_learned_potentials": {"cell_angstrom": [10.5, 10.5, 29.0], "elements": "Si O O Si O O O O O O O O O O Si O O O O Si O Si O Si O O O Si O O Si O Si Si O O O O O Si O O Si Si Si Si Si O O O O O O Si Si O O O Si Si Si Si O O O O O O Si Si O O O O O Hf O O Hf Hf O O O Hf Hf O Hf O Hf O O Hf O O O O O O O O O O Hf Hf O Hf O Hf Hf Hf O O Hf O O O O O O O O Hf O O O O O O Hf O O Hf O Hf Hf O Hf O Hf Hf Hf O O O O O O Sn O O Sn O Sn O O O Ca Sn O O Sn O Sn O O Ca", "tags": "0110000011001011011111110101001001100110111010111110011011000011000001101222211212122212221112222212212111211111211122111211212112221111222121221111111111111111111111", "positions_angstrom": [[5.218, 5.362, 7.888], [5.138, 6.297, 11.976], [8.368, 6.47, 9.525], [4.324, 3.213, 5.999], [1.137, 1.319, 5.815], [6.629, 0.207, 6.017], [0.399, 10.289, 7.969], [4.559, 6.758, 7.329], [4.328, 4.014, 11.394], [10.261, 4.791, 17.142], [2.836, 3.386, 5.357], [2.194, 7.564, 6.545], [0.646, 8.653, 10.176], [7.838, 1.337, 8.134], [0.944, 3.264, 9.065], [0.173, 4.71, 9.494], [4.456, 1.588, 6.128], [8.806, 9.057, 9.275], [7.378, 8.197, 11.344], [8.866, 3.71, 13.21], [5.274, 5.495, 9.476], [4.92, 9.369, 9.164], [4.864, 9.662, 10.744], [4.282, 5.612, 10.766], [0.028, 6.51, 5.396], [9.107, 2.065, 13.134], [10.154, 7.907, 7.55], [0.523, 9.233, 11.708], [5.563, 3.87, 5.123], [4.366, 4.037, 7.421], [0.097, 4.638, 15.579], [4.326, 9.26, 6.176], [7.028, 4.199, 5.825], [9.099, 5.112, 8.986], [9.805, 10.27, 11.971], [3.38, 8.829, 8.541], [7.637, 2.713, 6.033], [6.24, 8.331, 8.972], [8.243, 1.505, 10.687], [1.472, 2.885, 6.093], [2.787, 6.039, 10.608], [6.309, 8.364, 14.147], [5.938, 8.814, 15.656], [0.607, 7.782, 6.226], [2.98, 3.079, 11.528], [0.201, 0.11, 6.347], [8.605, 0.878, 12.135], [5.527, 5.842, 14.92], [7.235, 0.316, 12.813], [2.462, 0.935, 14.098], [4.368, 10.059, 13.307], [1.792, 2.91, 7.685], [9.182, 0.542, 6.036], [7.66, 7.993, 9.766], [8.601, 2.198, 9.284], [9.522, 5.233, 7.446], [8.187, 3.784, 9.257], [3.47, 1.569, 11.77], [10.381, 8.952, 8.782], [7.81, 1.194, 6.533], [5.103, 0.162, 6.569], [3.623, 8.076, 7.115], [2.041, 3.116, 10.228], [10.223, 2.196, 9.087], [5.194, 0.178, 8.177], [0.514, 9.245, 5.512], [6.644, 5.122, 7.12], [0.252, 3.848, 5.62], [9.777, 5.136, 5.859], [3.077, 0.296, 12.688], [2.115, 3.654, 12.792], [8.309, 4.967, 5.137], [8.948, 9.991, 18.214], [5.457, 8.414, 22.053], [5.458, 5.695, 21.868], [1.96, 6.95, 23.45], [1.959, 5.696, 21.868], [2.272, 8.989, 14.827], [8.68, 5.771, 19.672], [5.455, 1.694, 23.441], [7.331, 9.802, 20.246], [3.705, 0.401, 23.806], [9.016, 2.454, 18.257], [7.206, 9.532, 22.338], [0.207, 4.287, 22.356], [1.954, 3.17, 22.06], [3.469, 10.264, 15.747], [7.203, 2.842, 23.876], [8.954, 1.694, 23.444], [8.956, 3.173, 22.063], [7.198, 1.756, 19.937], [3.708, 2.785, 18.077], [5.214, 4.259, 18.23], [7.206, 8.096, 23.872], [1.95, 0.446, 21.855], [8.96, 5.701, 21.874], [8.953, 0.448, 21.855], [1.958, 8.416, 22.052], [3.794, 7.036, 19.968], [0.204, 2.841, 23.877], [5.455, 0.444, 21.854], [4.596, 3.26, 14.072], [3.706, 4.284, 22.348], [1.993, 0.607, 19.71], [0.266, 1.878, 20.05], [5.39, 5.72, 19.748], [3.708, 8.098, 23.871], [2.164, 5.749, 19.726], [5.548, 4.818, 13.273], [0.41, 3.294, 18.417], [7.056, 7.048, 19.889], [3.72, 1.772, 19.813], [5.457, 6.948, 23.451], [5.542, 9.425, 18.514], [3.734, 4.551, 20.317], [5.632, 10.443, 15.678], [7.203, 0.4, 23.811], [3.71, 5.653, 23.823], [4.398, 8.455, 16.239], [0.148, 4.802, 19.975], [2.269, 4.354, 18.286], [3.707, 9.533, 22.334], [7.156, 4.416, 20.219], [3.606, 1.904, 16.212], [7.208, 5.653, 23.828], [1.774, 7.37, 18.474], [8.958, 8.419, 22.06], [0.414, 9.744, 19.973], [8.997, 0.842, 19.744], [5.457, 3.169, 22.057], [0.215, 5.654, 23.831], [1.953, 1.694, 23.443], [10.301, 8.521, 16.224], [7.07, 3.112, 18.34], [5.482, 0.54, 19.746], [1.222, 3.442, 15.643], [0.208, 9.535, 22.336], [0.202, 0.4, 23.812], [8.96, 6.951, 23.457], [0.226, 8.684, 18.131], [7.206, 4.287, 22.354], [2.55, 9.856, 17.695], [3.704, 2.842, 23.872], [0.211, 8.097, 23.87], [7.214, 3.812, 13.234], [7.076, 8.102, 16.622], [1.942, 9.935, 11.967], [3.816, 8.326, 18.382], [9.336, 7.462, 18.817], [0.368, 7.923, 12.702], [6.017, 9.23, 12.381], [9.316, 4.134, 14.729], [6.208, 5.454, 16.672], [3.611, 9.767, 20.171], [7.722, 5.223, 17.979], [9.545, 4.564, 12.093], [0.88, 5.637, 11.686], [7.432, 8.587, 18.574], [5.546, 1.727, 18.076], [6.774, 3.482, 16.322], [0.745, 7.867, 14.679], [0.756, 5.911, 14.767], [2.732, 2.852, 14.583], [1.783, 1.854, 18.084], [5.156, 6.692, 17.932], [6.414, 1.904, 14.776]]}, "structure_after_r2SCAN": {"cell_angstrom": [10.5, 10.5, 29.0], "elements": "Si O O Si O O O O O O O O O O Si O O O O Si O Si O Si O O O Si O O Si O Si Si O O O O O Si O O Si Si Si Si Si O O O O O O Si Si O O O Si Si Si Si O O O O O O Si Si O O O O O Hf O O Hf Hf O O O Hf Hf O Hf O Hf O O Hf O O O O O O O O O O Hf Hf O Hf O Hf Hf Hf O O Hf O O O O O O O O Hf O O O O O O Hf O O Hf O Hf Hf O Hf O Hf Hf Hf O O O O O O Sn O O Sn O Sn O O O Ca Sn O O Sn O Sn O O Ca", "tags": "0110000011001011011111110101001001100110111010111110011011000011000001101222211212122212221112222212212111211111211122111211212112221111222121221111111111111111111111", "positions_angstrom": [[5.218, 5.362, 7.888], [5.161, 6.233, 11.953], [8.389, 6.447, 9.484], [4.324, 3.213, 5.999], [1.137, 1.319, 5.815], [6.629, 0.207, 6.017], [0.399, 10.289, 7.969], [4.559, 6.758, 7.329], [4.352, 3.948, 11.317], [10.596, 4.689, 17.109], [2.836, 3.386, 5.357], [2.194, 7.564, 6.545], [0.682, 8.575, 10.124], [7.838, 1.337, 8.134], [0.952, 3.244, 9.06], [0.196, 4.691, 9.467], [4.456, 1.588, 6.128], [8.814, 9.062, 9.268], [7.425, 8.091, 11.277], [9.004, 3.556, 13.188], [5.315, 5.478, 9.47], [4.933, 9.351, 9.138], [4.888, 9.599, 10.73], [4.304, 5.568, 10.741], [0.028, 6.51, 5.396], [9.182, 1.904, 13.175], [10.154, 7.907, 7.55], [0.619, 9.12, 11.658], [5.563, 3.87, 5.123], [4.366, 4.037, 7.421], [0.318, 4.483, 15.522], [4.326, 9.26, 6.176], [7.028, 4.199, 5.825], [9.116, 5.082, 8.978], [9.912, 10.162, 11.945], [3.38, 8.829, 8.541], [7.637, 2.713, 6.033], [6.26, 8.33, 8.921], [8.338, 1.452, 10.692], [1.472, 2.885, 6.093], [2.818, 5.998, 10.57], [6.427, 8.12, 13.961], [6.218, 8.539, 15.506], [0.607, 7.782, 6.226], [3.023, 2.994, 11.498], [0.201, 0.11, 6.347], [8.707, 0.762, 12.108], [5.742, 5.658, 14.777], [7.32, 0.18, 12.728], [2.494, 0.766, 14.032], [4.501, 10.071, 13.273], [1.792, 2.91, 7.685], [9.182, 0.542, 6.036], [7.684, 7.959, 9.698], [8.625, 2.173, 9.284], [9.522, 5.233, 7.446], [8.206, 3.759, 9.273], [3.524, 1.478, 11.694], [10.381, 8.952, 8.782], [7.81, 1.194, 6.533], [5.103, 0.162, 6.569], [3.623, 8.076, 7.115], [2.029, 3.081, 10.244], [10.239, 2.175, 9.057], [5.194, 0.178, 8.177], [0.514, 9.245, 5.512], [6.644, 5.122, 7.12], [0.252, 3.848, 5.62], [9.777, 5.136, 5.859], [3.152, 0.2, 12.613], [2.2, 3.51, 12.81], [8.309, 4.967, 5.137], [9.418, 9.671, 17.941], [5.946, 8.024, 21.742], [5.947, 5.305, 21.557], [2.449, 6.56, 23.139], [2.448, 5.306, 21.557], [2.635, 8.691, 14.577], [9.221, 5.382, 19.267], [5.944, 1.304, 23.13], [7.814, 9.45, 19.946], [4.194, 0.011, 23.495], [9.484, 2.143, 17.944], [7.695, 9.142, 22.027], [0.696, 3.897, 22.045], [2.443, 2.779, 21.748], [3.77, 10.014, 15.529], [7.693, 2.451, 23.565], [9.443, 1.304, 23.133], [9.446, 2.782, 21.752], [7.67, 1.405, 19.63], [4.175, 2.495, 17.917], [5.679, 3.937, 17.958], [7.695, 7.706, 23.561], [2.439, 0.056, 21.544], [9.45, 5.31, 21.563], [9.443, 0.057, 21.544], [2.448, 8.026, 21.741], [4.27, 6.655, 19.731], [0.694, 2.451, 23.566], [5.944, 0.053, 21.543], [4.693, 3.17, 13.95], [4.196, 3.894, 22.037], [2.449, 0.264, 19.423], [0.737, 1.552, 19.728], [5.895, 5.392, 19.46], [4.197, 7.708, 23.56], [2.64, 5.378, 19.438], [5.678, 4.679, 13.119], [0.878, 2.956, 18.094], [7.57, 6.675, 19.57], [4.19, 1.382, 19.58], [5.947, 6.558, 23.14], [6.003, 9.062, 18.27], [4.211, 4.136, 19.976], [5.888, 10.16, 15.523], [7.693, 0.01, 23.5], [4.199, 5.263, 23.512], [4.678, 8.182, 16.101], [0.658, 4.406, 19.71], [2.726, 4.054, 17.936], [4.197, 9.142, 22.023], [7.668, 4.051, 19.886], [3.995, 1.654, 15.979], [7.697, 5.263, 23.517], [2.238, 7.024, 18.241], [9.447, 8.029, 21.749], [0.842, 9.42, 19.733], [9.472, 0.506, 19.461], [5.946, 2.778, 21.746], [0.704, 5.263, 23.52], [2.443, 1.304, 23.132], [10.642, 8.254, 16.031], [7.536, 2.771, 18.042], [5.97, 0.189, 19.454], [1.326, 3.16, 15.647], [0.698, 9.144, 22.025], [0.691, 0.009, 23.5], [9.449, 6.561, 23.146], [0.725, 8.39, 17.9], [7.696, 3.896, 22.042], [2.816, 9.521, 17.508], [4.194, 2.452, 23.561], [0.701, 7.707, 23.559], [7.363, 3.711, 13.136], [7.463, 7.875, 16.343], [2.056, 9.799, 11.888], [4.236, 7.99, 18.174], [9.836, 7.141, 18.579], [0.496, 7.773, 12.606], [6.091, 9.109, 12.298], [9.505, 4.075, 14.674], [6.573, 5.093, 16.401], [4.065, 9.374, 19.86], [8.118, 4.907, 17.641], [9.701, 4.329, 12.028], [0.942, 5.508, 11.62], [7.917, 8.238, 18.293], [5.983, 1.407, 17.809], [7.139, 3.152, 16.029], [1.08, 7.613, 14.509], [1.104, 5.653, 14.664], [2.878, 2.656, 14.546], [2.286, 1.547, 17.829], [5.591, 6.372, 17.67], [6.469, 1.65, 14.54]]}, "run_times": ["melt and quench of 2 cells with the learned potential PET-MAD, 64 runs (166 atoms): 2,030 to 5,473 s each on 4 vCPUs (AMD EPYC, Intel Xeon).", "r²SCAN relaxation, 126 runs (166 atoms): 122 to 878 s each on 16 vCPUs (AMD EPYC, Intel Xeon).", "HSE06 single point, 4 runs (166 atoms): 543 to 712 s each on 16 vCPUs (AMD EPYC, Intel Xeon)."]}